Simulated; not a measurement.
{"formula": "BaF2", "space_group": "Fm-3m", "property": "relaxed structure and ground state", "method": {"name": "RPBE", "program": "dft", "in_general": "The crystal is relaxed with density functional theory in a plane-wave PAW code, using RPBE, a GGA functional, with spin. DFT starts from a learned potential's guess (PET-MAD or PET-OMat) where that lies near the starting structure, and from the starting structure too where the guess goes far. A few collinear magnetic orders are tried wherever a moment survives, and the relaxation keeps the starting symmetry unless such an order lowers it. All this is at 0 K, for perfectly ordered crystals, without zero-point energy, spin–orbit coupling, a Hubbard U or long-range dispersion forces."}, "values": {"volume_Å3_per_atom": 21.42, "density_g_per_cm3": 4.53, "formation_energy_eV_per_atom": -3.793, "band_gap_eV": 6.77, "least_direct_gap_eV": 6.83, "magnetic_order": "none"}, "structure": {"cell": {"a": 6.358}, "sites": [["Ba", "4a", 0, 0, 0], ["F", "8c", 0.25, 0.25, 0.25]], "relaxed_in": "RPBE", "starting_structure": "a measured one from the Crystallography Open Database", "before_relaxation": {"space_group": "Fm-3m", "cell": {"a": 6.2}, "sites": [["Ba", "4a", 0, 0, 0], ["F", "8c", 0.25, 0.25, 0.25]]}}, "measured": ["Measured at an unlisted temperature: a = 6.200 Å (Wyckoff, Crystal Structures, volume 1, 1963; COD 9009004). The relaxed volume is 7.8% larger."], "notes_on_the_results": {"notes": ["Relaxed BaF₂: space group Fm-3m, 3 atoms in the primitive cell, 21.42 Å³ per atom, 4.53 g/cm³", "Neighbours: Ba has 8 F at 2.75 Å [BaF₈ cube]. F has 4 Ba at 2.75 Å.", "Formation energy: −3.793 eV per atom, from bcc Ba (space group Im-3m) and F₂ molecules.", "Magnetism: no moments survive from a start with parallel spins.", "Band gap (RPBE): 6.77 eV, indirect, from a point near k = (0.44, 0.44, 0) to Γ. The least direct gap is 6.83 eV, at Γ. Here k is in the reciprocal axes of the conventional cell."]}, "run_times": {"this_calculation": ["RPBE single point, 2 runs (3 atoms): 1 s (6×6×6 k-mesh, spin-polarised) and 1 s (9×9×9 k-mesh) on 4 vCPUs (Intel Xeon).", "RPBE relaxation (3 atoms, 6×6×6 k-mesh, 6 steps): 4 s on 4 vCPUs (AMD EPYC).", "RPBE single point with band energies, 2 runs (3 atoms, 5×5×5 k-mesh): 1 s (bands at 48 k-points) and 1 s (bands at 9 k-points) on 4 vCPUs (AMD EPYC).", "Together these used 32 vCPU-seconds."]}}